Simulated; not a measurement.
{"formula": "BaMg4Al", "space_group": "Pmma", "property": "electric field gradients and quadrupole couplings", "method": {"name": "r²SCAN", "program": "dft", "known_error": "In our tests on 74 crystals, 83 quadrupole couplings of various elements lay typically 10% from the measured ones, and within 25% four times in five, though small ones can be far off."}, "notes": ["The gradients are for atoms at rest. Vzz is the tensor's principal value of largest size. A coupling is the size of eQVzz/h, for the isotope's tabulated quadrupole moment Q (Stone, IAEA, INDC(NDS)-0833, 2021). A site's number counts its element's sites in the structure's order."], "caution": "Some of these results are doubtful; see the notes after them.", "structure": {"cell": {"a": 8.629, "b": 4.668, "c": 8.343}, "sites": [["Ba", "2e", 0.25, 0, 0.3834], ["Mg", "2a", 0, 0, 0], ["Mg", "2f", 0.25, 0.5, 0.0369], ["Mg", "4j", 0.0639, 0.5, 0.7124], ["Al", "2e", 0.25, 0, 0.7948]], "relaxed_in": "r²SCAN", "starting_structure": "a calculated one from the Alexandria database"}, "values": {"sites": {"Ba": {"Vzz_1e21_V_per_m2": 5.29, "asymmetry": 0.22, "isotope": "137Ba", "quadrupole_coupling_size_MHz": 30.2, "highest_NQR_line_MHz": 15.2}, "Mg1": {"Vzz_1e21_V_per_m2": -1.53, "asymmetry": 0.46, "isotope": "25Mg", "quadrupole_coupling_size_MHz": 7.37, "highest_NQR_line_MHz": 2.13}, "Mg2": {"Vzz_1e21_V_per_m2": 0.4, "asymmetry": 0.76, "isotope": "25Mg", "quadrupole_coupling_size_MHz": 1.95, "highest_NQR_line_MHz": 0.536}, "Mg3": {"Vzz_1e21_V_per_m2": 0.28, "asymmetry": 0.69, "isotope": "25Mg", "quadrupole_coupling_size_MHz": 1.37, "highest_NQR_line_MHz": 0.381}, "Al": {"Vzz_1e21_V_per_m2": -1.04, "asymmetry": 0.25, "Vzz_axis": "along b", "isotope": "27Al", "quadrupole_coupling_size_MHz": 3.7, "highest_NQR_line_MHz": 1.1}}}, "ground_state": {"method": "r²SCAN", "program": "dft", "energy_above_hull_meV_per_atom": 53, "magnetic_order": "none"}, "notes_on_the_results": {"notes": ["By Löwdin's projections, Al's p orbital along the axis of Vzz holds 1.34 electrons, and the two across it 1.16 each on average. These counts move charge from anions to cations, so they compare only between sites with like neighbours, and to about 0.03 electron. In our tests an imbalance of under 0.2 electron followed the gradient poorly.", "At Ba, Mg1, Mg2 and Mg3, a coarser mesh of k-points may change the gradient by up to a quarter, or by 0.04 × 10²¹ V/m² where it is small."]}, "run_times": {"this_property": ["r²SCAN single point with electric field gradients, 2 runs (12 atoms): 9 s (270 k-points) and 14 s (576 k-points) on 16 vCPUs (AMD EPYC).", "r²SCAN single point (12 atoms, 270 k-points): 12 s on 16 vCPUs (AMD EPYC).", "Together these used 9.3 vCPU-minutes."]}}